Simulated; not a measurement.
{"formula": "La5YSe6", "space_group": "C2/m", "property": "orbital make-up of the electronic states", "method": {"name": "r²SCAN+rVV10, with Löwdin's projections of the states", "program": "our DFT code", "known_error": "In our tests on 61 crystals, our DFT code and VASP agreed within 0.05 eV on a centre and 1 point on a share nine times in ten, but another choice of orbitals often changes a share by 10 to 60% of itself, and typically moves a centre by 0.1 eV, or by 0.3 for an early metal's d and 0.7 for a metal's p."}, "notes": ["Our DFT code projects the states on free atoms' orbitals, made orthogonal by Löwdin's method, and our own script averages over energy, so counts and shares are approximate.", "A shell's centre is the mean energy of the middle 80% of its filled states, over all its element's atoms, and its marks are the means around their 10% and 90% points. Its count includes its share of the bonds, so a formally empty shell has one too.", "Energies are from the Fermi level, and states are counted down to −12 eV, or −17 for La 5d, Y 4d and Se 4p. A shell may have gaps between its marks, so its centre is a mean and needn't be a level. Weight in a distant band can pull a mark far out, and the centre too.", "Densities of states are of both spins, and are converged to about 5%, except beside narrow peaks and in dips. Those at the Fermi level are averaged over about 0.1 eV, so beside a steep edge they take in its tail.", "The rest of the states lies in shells that aren't named, such as most elements' outer s, or in no orbital, as between the atoms. Most metals' empty p shells aren't projected on, so their neighbours' counts and shares take in part of that weight.", "The d shells of La and Y are wide enough to take in part of the neighbours' states, so their weight in the filled states and at the Fermi level can be too high.", "The f shell of La is empty in the free atom, so its count is mixed in from other states, and its weight in the filled states and at the Fermi level depends much on the projection.", "These states are calculated without spin–orbit coupling, which would split Se 4p."], "structure": {"cell": {"a": 7.381, "b": 12.789, "c": 7.373, "beta": 109.56}, "sites": [["La", "2a", 0, 0, 0], ["La", "4g", 0, 0.3287, 0], ["La", "4h", 0, 0.1661, 0.5], ["Y", "2d", 0, 0.5, 0.5], ["Se", "4i", 0.2606, 0, 0.7463], ["Se", "8j", 0.2411, 0.3389, 0.7413]], "relaxed_in": "r²SCAN+rVV10", "starting_structure": "a calculated one from the Alexandria database"}, "values": {"filled_shells": {"La 5d": {"electrons_per_atom": 2.2, "centre_eV": null, "lower_mark_eV": null, "upper_mark_eV": -0.3}, "La 4f": {"electrons_per_atom": 0.2, "centre_eV": -2.26, "lower_mark_eV": -4.8, "upper_mark_eV": -0.1}, "Y 4d": {"electrons_per_atom": 2.0, "centre_eV": null, "lower_mark_eV": null, "upper_mark_eV": -0.3}, "Se 4p": {"electrons_per_atom": 4.5, "centre_eV": -4.58, "lower_mark_eV": -5.5, "upper_mark_eV": -3.8}}, "states_at_the_fermi_level_per_eV_per_atom": 0.61, "mean_states_per_eV_per_atom_in_ranges_from_the_fermi_level": {"−1.5 to 0 eV": 0.32, "−0.3 to 0 eV": 0.51, "0 to 0.3 eV": 0.63, "0 to 1.5 eV": 1.21}, "shares_at_the_fermi_level_percent": {"La 5d": 61, "La 4f": 16, "Y 4d": 11, "Se 4p": 6, "the rest": 6}, "states_at_the_fermi_level_per_eV_per_atom_of_its_element": {"La 5d": 0.9, "La 4f": 0.23, "Y 4d": 0.82, "Se 4p": 0.072}}, "ground_state": {"method": "r²SCAN+rVV10", "program": "our DFT code", "energy_above_hull_meV_per_atom": 6, "magnetic_order": "none"}, "notes_on_the_results": {"notes": ["Part of La 5d lies far down, among the s bands, which pull its lower mark down to −9.4 eV, and can pull its centre too, which comes out at −3.32 eV, so neither is given as a value.", "Part of Y 4d lies far down, among the s bands, which pull its lower mark down to −9.6 eV, and can pull its centre too, which comes out at −3.57 eV, so neither is given as a value.", "Within 1.5 eV of the Fermi level the density of states, per eV and atom and averaged over about 0.1 eV, is highest (4.68) at the upper end of that range. Within 1.5 eV of the Fermi level it is lowest (0.12) at the lower end of that range."]}, "run_times": {"this_property": ["Our DFT code, r²SCAN+rVV10 single point with density of states (12 atoms, 180 k-points, 1,210-point k-mesh for the density of states): 71 s on 16 vCPUs (AMD EPYC)."]}}